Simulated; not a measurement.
{"step": "SiH3CH3* → SiH2CH3* + H*", "covered_by": "Cl*, 14 in the cell, or 9.2 a nm²", "face": "TaSi₂(10-12)", "about": "Part of a network of reactions for the thermal atomic layer deposition of TaSi2 on itself. The slab was cut from the crystal at rev-vdW-DF2's lattice (a = 4.800, c = 6.586 Å), and is 7.6 Å thick, with its lowest 52% of atoms held and Si outermost. In rev-vdW-DF2 it had the lowest surface energy of 24 endings of 6 low-index faces that aren't polar, each in its smallest cell, at chemical potentials midway between those of the film's equilibria with its two neighbouring solids. In rev-vdW-DF2's tests of this slab with Cl, CO and an adatom, a finer k-mesh than the energies' moved an energy of adsorption by up to 0.009 eV (0.6%), a wider cell (where the site was the same) by 0.01 eV (0.7%), and more held layers by 0.06 eV (3.8%), where the percentages are of those energies' mean size.", "method": "Plane-wave PAW DFT in our DFT code. rev-vdW-DF2 made the structures and vibrations, from starts that learned potentials proposed, and r²SCAN+rVV10, optB88-vdW and RPBE are single points on those structures. optB88-vdW is close kin to rev-vdW-DF2, so their agreement shows little. RPBE has no dispersion, so it binds large fragments too weakly, to the slab and to each other. A star marks what is adsorbed. Energies are electronic, with no zero-point energy unless they say so. PET-MAD ran with D3 dispersion. The slab is Ta27Si60, with its lowest 45 atoms held, in a cell of 1.53 nm² by 25 Å, with a dipole correction. Its k-mesh is 2×2 shifted for structures and 3×3 shifted for energies, which are extrapolated from a Gaussian smearing of 0.2 eV. Each energy had a search for lower electronic states. rev-vdW-DF2's also tested for a magnet, and the other methods have spin only where it found one. In a bond or a structure the slab's atoms are marked (s) and the layer's (l), and z is from the slab's highest atom under the layer alone. Atoms count as bonded within 1.22 times the sum of their covalent radii plus 0.1 Å, and hollows of different stacking aren't told apart. Wavenumbers are with the slab held still, so by the reduced mass the stretch of a bond to one of its atoms is too low, by up to about half where that atom is much the lighter. The layer is held still too, so the stretch of a heavy atom's bond to one of its light atoms can be several times too low. The layer's copies are spectators, and whatever the equation names is added to them. Every structure has that same count, which stay whole on the slab but are arranged anew, and its energy is taken against the layer alone, as its own search arranged it, which needn't be the lowest way. What is added can squeeze the spectators into the rest of a small cell, which can cost more than on a wide face at this coverage. Only a metal atom that is added, bare or in a complex, may bond to spectators, and not if one of its ligands is their like. Any other bond to one counts as another species, and so as another step. Whether such a layer would form, or last at a process's temperature, isn't tested here. Each reactant and product is at its lowest found, in a cell of its own with the whole layer. But SiH3CH3* was sought by landing the free molecule, so a lower form may lie behind a barrier. A path may pass through such a form, and the values still count from the given one.", "the_layer_alone_in_rev-vdW-DF2": {"copies_by_their_bonds": {"Cl to 1 Si and 1 Ta": 8, "Cl to 1 Si": 6}, "it_rebuilds_the_face": "It moves atoms of the slab by up to about 1.4 Å."}, "search": "The learned potential PET-MAD began 18 scans and 40 guesses with the bonds half made, tried tops in 64 further arrangements of the spectators, and refined the lowest. DFT tried 1 of its lowest paths, and a lower one may exist. Moves between sites, of the spectators too, are taken to be faster than the step.", "known_errors": ["Against 15 barriers of small molecules on Ru, Rh, Ir and NiAl, derived from measurements (three are those of functionals that match molecular beams, one of them RPBE), the mean absolute error was 0.41 eV (46% of the mean size) in rev-vdW-DF2, 0.50 (55%) in r²SCAN+rVV10, 0.35 (39%) in optB88-vdW and 0.16 (18%) in RPBE. On average rev-vdW-DF2 put the 7 from the gas 0.56 eV (77%) too low, the 5 splittings on the surface 0.29 eV (31%) too low and the 3 recombinations 0.28 eV (22%) too high. In rev-vdW-DF2, 29 differences between them of over 0.2 eV (0.87 on average) were 58% off, and 86% had the right sign. So rev-vdW-DF2 missed our pass mark (0.2 eV and 25%, with differences under 50% off and 85% right in sign). RPBE met it. Trends between faces are barely tested. No measured case had a halogen, a precursor or a large ligand, or was on Mo or a silicide.", "That check is of clean faces. Among spectators only two values were checked, water's binding among O on Ru and CO's barrier to burning among O on Rh (with 0.44 of a layer, against the measured 0.5), and the mean absolute error was 0.18 eV (20% of the mean size) in rev-vdW-DF2, 0.33 (37%) in r²SCAN+rVV10, 0.18 (21%) in optB88-vdW and 0.27 (30%) in RPBE. These are too few for a pass.", "A lower arrangement may exist. A fragment that is no step's reactant has seldom had such a start.", "Of 161 random states and tops on covered faces, a search twice as long from another seed found one lower by over 0.1 eV for 29 (18%), by 1.12 eV at most, and only a higher one for 25. It found one for 1 of the 2 that had none.", "In 14 random cases with no spin in the narrower cells, VASP's r²SCAN+rVV10 gave the saddles' heights over their two ends within 0.008 eV of this program's on average (1.0% of their mean size), and 0.04 eV at worst."], "outcome": "The top is a saddle that was converged on DFT's forces, with a negative curvature along its mode. DFT relaxations from its two sides gave the structures before and after it. Those could stop at 0.05 eV/Å, so either may be a shelf and no true minimum.", "top_above_the_reactants_eV": {"covered": {"rev-vdW-DF2": 1.01, "r²SCAN+rVV10": 1.0, "optB88-vdW": 1.09, "RPBE": 1.85, "range": "0.85 eV, 69% of their mean size (0.09 eV without RPBE)"}}, "top_above_the_free_molecule_eV": {"covered": {"rev-vdW-DF2": 0.76, "r²SCAN+rVV10": 0.75, "optB88-vdW": 0.73, "RPBE": 1.98, "range": "1.25 eV, 118% of their mean size (0.03 eV without RPBE)", "signs": "agree"}, "clean": {"rev-vdW-DF2": -0.77, "r²SCAN+rVV10": -0.84, "optB88-vdW": -0.59, "RPBE": 0.01}}, "top_above_the_products_eV": {"covered": {"rev-vdW-DF2": 0.25, "r²SCAN+rVV10": 0.27, "optB88-vdW": 0.25, "RPBE": 0.37, "range": "0.12 eV, 42% of their mean size (0.02 eV without RPBE)"}, "clean": {"rev-vdW-DF2": 0.67, "r²SCAN+rVV10": 0.78, "optB88-vdW": 0.6, "RPBE": 0.59}}, "reaction_energy_eV": {"covered": {"rev-vdW-DF2": 0.76, "r²SCAN+rVV10": 0.73, "optB88-vdW": 0.83, "RPBE": 1.48, "range": "0.75 eV, 79% of their mean size (0.10 eV without RPBE)", "signs": "agree"}}, "rise_of_the_top_from_the_clean_face_eV": {"rev-vdW-DF2": 1.52, "r²SCAN+rVV10": 1.59, "optB88-vdW": 1.32, "RPBE": 1.97, "range": "0.65 eV, 41% of their mean size (0.27 eV without RPBE)", "signs": "agree"}, "rates": {"about": "By transition-state theory, at kT/h over the highest in free energy of the top and the two sides, with no tunnelling, diffusion or count of equivalent paths. Where two fragments meet, a constant is per site, and is to be multiplied by both coverages. The adsorbate's atoms vibrate harmonically on a rigid slab, with imaginary modes and those under 50 cm⁻¹ raised to that, which understates the entropy of what is loosely bound. They leave out the layer's own vibrations and the entropy of its arrangements.", "°C": [200, 300, 400], "forward": {"rev-vdW-DF2_zero_point_change_to_the_top_eV": -0.01, "rev-vdW-DF2_prefactor_over_the_top_at_300_°C_per_s": "1.5e+10", "log10_rate_constant_per_s": {"rev-vdW-DF2": [-0.5, 1.3, 2.6], "r²SCAN+rVV10": [-0.4, 1.4, 2.7], "optB88-vdW": [-1.3, 0.7, 2.1], "RPBE": [-9.4, -6.0, -3.6], "range": [9.0, 7.4, 6.3], "range_without_RPBE": [0.9, 0.7, 0.6]}}, "backward": {"rev-vdW-DF2_zero_point_change_to_the_top_eV": -0.04, "rev-vdW-DF2_prefactor_over_the_top_at_300_°C_per_s": "9.6e+11", "log10_rate_constant_per_s": {"rev-vdW-DF2": [9.7, 10.1, 10.4], "r²SCAN+rVV10": [9.5, 10.0, 10.3], "optB88-vdW": [9.7, 10.1, 10.4], "RPBE": [8.4, 9.1, 9.5], "range": [1.3, 1.0, 0.9], "range_without_RPBE": [0.2, 0.1, 0.1]}}, "from_the_gas": {"about": "Of an ideal gas that is trapped at every collision, and then either leaves or takes this step, on 15 sites a nm². It assumes a free way to where the path begins, which may be a ready hole in the layer, so the real chance may be orders of magnitude lower.", "collisions_per_site_and_s_at_10_Pa": [12000.0, 11000.0, 10000.0], "log10_chance_per_collision_if_the_way_in_is_free": {"rev-vdW-DF2": [-13.0, -11.4, -10.3], "r²SCAN+rVV10": [-12.9, -11.3, -10.2], "optB88-vdW": [-12.7, -11.2, -10.1], "RPBE": [-25.9, -22.1, -19.4], "range": [13.2, 10.9, 9.3], "range_without_RPBE": [0.3, 0.2, 0.2]}}}, "in_rev-vdW-DF2": {"apart": {"SiH3CH3*": "it lies clear of the slab", "SiH2CH3*": "Si to 1 Si", "H*": "H to 1 Si and 1 Ta"}, "along_the_path": {"before": {"eV_against_the_top_on_the_structures_mesh": -0.03, "parting_Si5–H7_Å": 1.62, "bonded": "Si to 1 Ta; H to 1 Ta"}, "top": {"eV_against_the_top_on_the_structures_mesh": 0.0, "parting_Si5–H7_Å": 1.97, "bonded": "Si to 2 Si and 1 Ta; H to 1 Ta"}, "after": {"eV_against_the_top_on_the_structures_mesh": -0.02, "parting_Si5–H7_Å": 2.38, "bonded": "Si to 2 Si and 1 Ta; H to 1 Si and 1 Ta"}}, "at_the_top": {"bonds_to_the_slab_Å": {"Si5–Si(s)": [2.82, 2.83], "Si5–Ta(s)": [2.88], "H7–Ta(s)": [1.82]}, "own_bonds_Å": {"C1–H2": 1.1, "C1–H3": 1.09, "C1–H4": 1.1, "C1–Si5": 1.89, "Si5–H6": 1.49, "Si5–H8": 1.5}, "bader_charge_e": -0.19, "bader_charges_e": {"C1": -0.7, "H2": 0.02, "H3": 0.03, "H4": 0.03, "Si5": 2.09, "H6": -0.64, "H7": -0.4, "H8": -0.64}, "work_function_eV": {"the_layer_alone": 5.46, "with_it": 5.33}, "wavenumbers_cm-1": "125i 127 142 177 230 257 287 524 654 657 670 709 852 909 918 1233 1402 1415 1693 2114 2157 2939 3022 3061", "to_the_nearest_spectators_Å": ["H6–Cl(l) 2.51", "H7–Cl(l) 2.54", "H3–Cl(l) 2.91"], "structure_Å": "C1 0.00 0.00 2.63; H2 0.65 0.03 3.52; H3 -0.14 1.02 2.27; H4 -0.97 -0.41 2.94; Si5 0.88 -1.21 1.48; H6 0.74 -2.48 2.25; H7 -0.62 -1.69 0.30; H8 2.35 -0.93 1.51; Ta(s) 0.30 -1.87 -1.26; Si(s) 1.45 -3.74 0.37; Si(s) 1.13 0.48 -0.76; Cl(l) 0.39 -4.92 1.76; Cl(l) -2.29 -3.09 1.63; Cl(l) -0.62 3.63 1.06"}}, "notes": ["In RPBE the reactant lies above the free molecule at this structure, so barriers and rates from that state mean little there."], "doubts": ["Some of these results are doubtful; see the notes after them."], "notes_on_the_results": {"doubts": ["SiH3CH3*, with the layer, moves an atom of the slab by about 1.41 Å, so it doesn't simply lie on the face as that was cut.", "SiH2CH3*, with the layer, moves an atom of the slab by about 1.7 Å, so it doesn't simply lie on the face as that was cut.", "In rev-vdW-DF2 1 of 5 starts of SiH2CH3* didn't stay as they were. The lowest of those moved an atom of the surface by 2.0 Å, 0.46 eV below the given state, which may be short-lived.", "H*, with the layer, moves an atom of the slab by about 1.41 Å, so it doesn't simply lie on the face as that was cut.", "The top, with the layer, moves an atom of the slab by about 1.4 Å, so it doesn't simply lie on the face as that was cut.", "The layer itself may not last. In rev-vdW-DF2 a structure of it in which one of the slab's atoms left its site lay 0.32 eV lower, and was set aside."]}, "run_times": ["a search for a fragment's layers with the learned potential PET-MAD (108 atoms): 3,490 s on 16 vCPUs (AMD EPYC).", "anneals by molecular dynamics, and relaxations with a learned potential, and not DFT (101 atoms): 125 s on one shared H100.", "relaxations with a learned potential, and not DFT (101 atoms): 1 s on one shared H100.", "rev-vdW-DF2 relaxation of a slab in our DFT code, 5 runs (101 atoms): 120 to 276 s each on 16 vCPUs (AMD EPYC, Intel Xeon).", "rev-vdW-DF2 single point on a slab in our DFT code, with a search for lower electronic states, 3 runs (101 to 109 atoms): 53 to 578 s each on 16 vCPUs (AMD EPYC, Intel Xeon).", "a search for a fragment's poses with the learned potential PET-MAD (95 atoms): 370 s on 16 vCPUs (AMD EPYC).", "a search for a step's saddles with the learned potential PET-MAD, 2 runs (95 to 109 atoms): 787 to 1,417 s each on 16 vCPUs (AMD EPYC, Intel Xeon).", "a search for a fragment's poses among spectators with the learned potential PET-MAD (109 atoms): 1,163 s on 16 vCPUs (Intel Xeon).", "rev-vdW-DF2 search for a saddle and its ends in our DFT code, with the learned potential PET-MAD choosing the steps (109 atoms): 440 s on 16 vCPUs (Intel Xeon).", "r²SCAN+rVV10 single point on a slab in our DFT code, with a search for lower electronic states, 2 runs (101 to 109 atoms): 291 to 305 s each on 16 vCPUs (AMD EPYC).", "optB88-vdW single point on a slab in our DFT code, with a search for lower electronic states, 2 runs (101 to 109 atoms): 100 to 101 s each on 16 vCPUs (AMD EPYC).", "RPBE single point on a slab in our DFT code, with a search for lower electronic states, 2 runs (101 to 109 atoms): 56 to 68 s each on 16 vCPUs (AMD EPYC).", "rev-vdW-DF2 force constants of an adsorbate by finite differences in our DFT code, 2 runs (109 atoms): 803 to 951 s each on 16 vCPUs (Intel Xeon)."]}